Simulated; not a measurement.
{"formula": "La4N2S3", "space_group": "C2/c", "property": "refractive index and optical absorption", "method": {"name": "r²SCAN by independent particles, moved to HSE06's gap, without excitons, local fields, phonons or spin–orbit coupling", "program": "dft", "known_error": "In our tests on 54 crystals with direct gaps over 1.2 eV, it missed the refractive index measured below the gap by 3% on average, while Abbe numbers were about a quarter too high, and absorption near the edge was often only half the measured."}, "notes": ["r²SCAN misplaces the f levels of La, so the transitions from or to them are unreliable.", "The onsets share the error of HSE06's gap. In our tests on 150 semiconductors to which it gave 1 to 4 eV, HSE06 missed the measured gap by 0.3 eV on average, and was up to about 1 eV too narrow in ionic ones.", "Coordinates of k are in the reciprocal axes of the conventional cell.", "The remaining notes are on the crystal's structure and ground state.", "The gap in r²SCAN is typically 20 to 30% too narrow, by our tests."], "values": {"refractive_index_at_long_wavelengths": 2.48, "electronic_permittivity": 6.13, "refractive_index_at_589_nm": 2.64, "refractive_index_at_589_nm_by_polarisation": {"at 39° from c": 2.58, "along b": 2.66, "at 39° from a": 2.67}, "birefringence_at_long_wavelengths": 0.068, "birefringence_at_589_nm": 0.087, "abbe_number": null, "onset_of_direct_absorption_at_1_per_μm_eV": 2.7, "onset_above_band_gap_eV": 0.12, "onset_of_direct_absorption_at_10_per_μm_eV": 3.51, "direct_absorption_at_589_nm_per_μm": 0, "efficiency_of_an_ideal_solar_cell_0.5_μm_thick_by_direct_absorption_percent": 8.1}, "structure": {"cell": {"a": 12.999, "b": 10.131, "c": 6.498, "beta": 90.67}, "sites": [["La", "8f", 0.1226, 0.1774, 0.4675], ["La", "8f", 0.1608, 0.4183, 0.9333], ["N", "8f", 0.2038, 0.3739, 0.5874], ["S", "4e", 0, 0.4021, 0.25], ["S", "8f", 0.1177, 0.1303, 0.972]], "relaxed_in": "r²SCAN", "starting_structure": "a calculated one from the Alexandria database"}, "ground_state": {"method": "r²SCAN", "program": "dft", "energy_above_hull_meV_per_atom": 0, "magnetic_order": "none"}, "notes_on_the_results": {"notes": ["Every transition is moved up by 0.55 eV, which makes the least direct gap 2.66 eV, as in HSE06. The band gap in HSE06 is 2.58 eV, and without phonons nothing is absorbed between the two.", "The transition across r²SCAN's least direct gap, at a point near k = (0, 0.52, 0), is weak: its Kane energy 2|p|²/m is 0.05 eV, as a mean over polarisations. The first transition at that point whose mean Kane energy is 1 eV or more lies 1.90 eV higher.", "Some polarisation reaches 1 per μm at 2.67 eV, and at 2.83 eV all of them do, a spread of 0.15 eV. The first polarisation lies along b and the last at 11° from c, 90° apart.", "Up to 10 eV, the mean ε₂, smoothed by 0.1 eV, has a peak of 8.9 at 5.1 eV.", "The mean index rises by 0.1603 from 656 to 486 nm, for an Abbe number of 10.2, which doesn't count, since the crystal absorbs at or near those wavelengths.", "Sunlight (AM1.5G) offers 5.3 mA/cm² above the band gap of 2.58 eV, of which a film 500 nm thick on a mirror, with no reflection at its front, absorbs 3.9 by direct transitions. With only the radiative loss of a perfect absorber with that gap, a film's efficiency would be 8.1%."]}, "run_times": {"this_property": ["HSE06 single point with band energies (18 atoms, 36 k-points, bands at 7 k-points): 36 s on 16 vCPUs (AMD EPYC).", "r²SCAN single point with independent-particle optics (18 atoms, 48 k-points, 12-point k-mesh for the optics, 247 bands, k·p interpolation between the k-points): 97 s on 4 vCPUs (AMD EPYC).", "r²SCAN single point with independent-particle optics (18 atoms, 48 k-points, 1 k-point for the optics, 127 empty bands): 38 s on 4 vCPUs (AMD EPYC).", "Together these used 19 vCPU-minutes."]}}